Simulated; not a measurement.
{"formula": "Sc3Ni2In", "space_group": "P4/mmm", "property": "plasma frequency and Fermi velocity", "method": {"name": "r²SCAN", "program": "The DFT code and BoltzTraP2 26.3.1", "known_error": "In our tests on 28 metals, its plasma frequencies missed the measured ones by 13% in the median and were mostly too high, most of all in the magnets Fe and FeSn, at 1.7 and 2.6 times the measured."}, "notes": ["BoltzTraP2 interpolated the bands from 198 irreducible k-points. The sums over the Fermi surface are at 300 K, without spin–orbit coupling. The plasma frequency is Drude's, unscreened. All electrons are taken to have one mean free path λ, which isn't calculated. Correlations that make electrons heavier are left out."], "structure": {"cell": {"a": 3.189, "c": 10.525}, "sites": [["Sc", "1a", 0, 0, 0], ["Sc", "2g", 0, 0, 0.2935], ["Ni", "2h", 0.5, 0.5, 0.1507], ["In", "1d", 0.5, 0.5, 0.5]], "relaxed_in": "r²SCAN", "starting_structure": "a calculated one from the Alexandria database"}, "values": {"plasma_frequency_eV": 5.12, "rms_fermi_velocity_1e5_m_per_s": 5.4, "resistivity_times_mean_free_path_1e-16_ohm_m2": 10.4, "lowest_plasma_frequency_eV": 4.87, "highest_plasma_frequency_eV": 5.24, "resistivity_times_mean_free_path_along_best_axis_1e-16_ohm_m2": 9.73, "resistivity_times_mean_free_path_along_worst_axis_1e-16_ohm_m2": 11.9}, "ground_state": {"method": "r²SCAN", "program": "dft", "energy_above_hull_meV_per_atom": 22, "magnetic_order": "none"}, "notes_on_the_results": {"notes": ["The plasma frequency is 5.24 eV in the ab plane and 4.87 along c, with a root mean square of 5.12. On their own k-mesh, these sums have 0.61 states per eV and atom at the Fermi level.", "The resistivity times λ is 9.73 × 10⁻¹⁶ Ω m² in the ab plane and 11.9 along c, with a harmonic mean of 10.4."]}, "run_times": {"this_property": ["r²SCAN single point with band energies, 3 runs (6 atoms, 432 k-points): from 14 s (bands at 84 k-points) to 31 s (bands at 320 k-points) on 4 vCPUs (AMD EPYC), summing to 61 s.", "BoltzTraP2, band interpolation and Boltzmann transport, 2 runs (6 atoms, 5 bands): 6 s (84 irreducible k-points) and 7 s (198 irreducible k-points) on 4 vCPUs (AMD EPYC).", "Together these used 4.9 vCPU-minutes."]}}